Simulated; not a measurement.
{"formula": "ZnTiO3", "space_group": "R-3", "property": "shifts of the vibrations at Γ with pressure", "method": {"name": "harmonic modes at Γ, from force constants by perturbation theory in r²SCAN, in cells with 2% less and more volume, with the shape and atoms relaxed", "program": "The DFT code, with our own scripts for the modes and their slopes", "known_error": "In our tests on 14 insulators without moments, half of 62 measured slopes, all under 10 cm⁻¹ per GPa, were met within 0.4, and nine in ten within 1.1."}, "notes": ["A Grüneisen parameter is −d ln ν/d ln V, and a slope is that times the frequency over the bulk modulus, both at zero pressure and 0 K.", "In our tests, two codes' Grüneisen parameters differed by up to 0.15 for lines above 170 cm⁻¹, and mostly by up to 0.4 for those from 90 to 150, and none under 90 was compared. For a line near 90 cm⁻¹ that pressure softens fast, they were −5.9 and −4.4.", "Polar modes are taken at their transverse frequencies.", "The remaining notes are on the crystal's structure and ground state.", "In a wide-gap oxide of Ti, V, Nb, Ta, Mo or W, the gap in r²SCAN is typically 0 to 15% below the measured edge of absorption, by our tests."], "caution": "The crystal's structure or ground state is in some doubt; see the notes after the results.", "structure": {"cell": {"a": 5.071, "c": 13.874}, "sites": [["Zn", "6c", 0, 0, 0.1395], ["Ti", "6c", 0, 0, 0.3542], ["O", "18f", 0.0163, 0.3702, 0.9209]], "relaxed_in": "r²SCAN", "starting_structure": "a calculated one from the Materials Project"}, "values": {"highest_mode_slope_cm-1_per_GPa": 3.8, "highest_mode_gruneisen_parameter": 1.02, "least_gruneisen_parameter_of_modes_from_50_cm-1": 0.77, "modes": [{"frequency_cm-1": 138, "symmetry": "Ag", "allowed_in": "Raman", "gruneisen_parameter": 3.1, "slope_cm-1_per_GPa": 2.2, "kinetic_energy_and_motion": "Zn 95%"}, {"frequency_cm-1": 178, "symmetry": "Eg", "allowed_in": "Raman", "gruneisen_parameter": 2.27, "slope_cm-1_per_GPa": 2.1, "kinetic_energy_and_motion": "Zn 89%"}, {"frequency_cm-1": 186, "symmetry": "Au", "allowed_in": "infrared", "gruneisen_parameter": 3.25, "slope_cm-1_per_GPa": 3.2, "kinetic_energy_and_motion": "Zn 52%, O 43%"}, {"frequency_cm-1": 195, "symmetry": "Eu", "allowed_in": "infrared", "gruneisen_parameter": 2.63, "slope_cm-1_per_GPa": 2.7, "kinetic_energy_and_motion": "Zn 53%, Ti 24%, O 23%"}, {"frequency_cm-1": 232, "symmetry": "Ag", "allowed_in": "Raman", "gruneisen_parameter": 1.06, "slope_cm-1_per_GPa": 1.3, "kinetic_energy_and_motion": "Ti 93%"}, {"frequency_cm-1": 264, "symmetry": "Eg", "allowed_in": "Raman", "gruneisen_parameter": 1.08, "slope_cm-1_per_GPa": 1.5, "kinetic_energy_and_motion": "O 89%"}, {"frequency_cm-1": 285, "symmetry": "Eu", "allowed_in": "infrared", "gruneisen_parameter": 1.98, "slope_cm-1_per_GPa": 3.0, "kinetic_energy_and_motion": "O 69%, Ti 26%; stretches Ti–O"}, {"frequency_cm-1": 334, "symmetry": "Eg", "allowed_in": "Raman", "gruneisen_parameter": 1.51, "slope_cm-1_per_GPa": 2.6, "kinetic_energy_and_motion": "Ti 50%, O 48%; stretches Ti–O"}, {"frequency_cm-1": 387, "symmetry": "Au", "allowed_in": "infrared", "gruneisen_parameter": 0.77, "slope_cm-1_per_GPa": 1.6, "kinetic_energy_and_motion": "O 58%, Ti 35%"}, {"frequency_cm-1": 391, "symmetry": "Ag", "allowed_in": "Raman", "gruneisen_parameter": 0.92, "slope_cm-1_per_GPa": 1.9, "kinetic_energy_and_motion": "O 100%"}, {"frequency_cm-1": 418, "symmetry": "Eu", "allowed_in": "infrared", "gruneisen_parameter": 1.54, "slope_cm-1_per_GPa": 3.4, "kinetic_energy_and_motion": "O 91%; stretches Ti–O"}, {"frequency_cm-1": 468, "symmetry": "Eg", "allowed_in": "Raman", "gruneisen_parameter": 1.02, "slope_cm-1_per_GPa": 2.5, "kinetic_energy_and_motion": "O 67%, Ti 30%"}, {"frequency_cm-1": 476, "symmetry": "Ag", "allowed_in": "Raman", "gruneisen_parameter": 1.57, "slope_cm-1_per_GPa": 3.9, "kinetic_energy_and_motion": "O 99%; stretches Ti–O"}, {"frequency_cm-1": 505, "symmetry": "Au", "allowed_in": "infrared", "gruneisen_parameter": 1.58, "slope_cm-1_per_GPa": 4.2, "kinetic_energy_and_motion": "O 74%, Ti 26%; stretches Ti–O"}, {"frequency_cm-1": 517, "symmetry": "Eu", "allowed_in": "infrared", "gruneisen_parameter": 1.56, "slope_cm-1_per_GPa": 4.2, "kinetic_energy_and_motion": "O 88%; stretches Ti–O"}, {"frequency_cm-1": 618, "symmetry": "Eg", "allowed_in": "Raman", "gruneisen_parameter": 1.49, "slope_cm-1_per_GPa": 4.8, "kinetic_energy_and_motion": "O 87%; stretches Ti–O"}, {"frequency_cm-1": 682, "symmetry": "Au", "allowed_in": "infrared", "gruneisen_parameter": 0.85, "slope_cm-1_per_GPa": 3.0, "kinetic_energy_and_motion": "O 95%; stretches Ti–O"}, {"frequency_cm-1": 705, "symmetry": "Ag", "allowed_in": "Raman", "gruneisen_parameter": 1.02, "slope_cm-1_per_GPa": 3.8, "kinetic_energy_and_motion": "O 99%; stretches Ti–O"}], "bulk_modulus_GPa": 191, "percent_change_of_axes_for_1_percent_of_volume": {"a": 0.26, "c": 0.48}}, "ground_state": {"method": "r²SCAN", "program": "dft", "energy_above_hull_meV_per_atom": 9, "magnetic_order": "none"}, "notes_on_the_results": {"notes": ["A separate calculation of its harmonic spectrum, by frozen waves, found no imaginary mode at its own wavevectors.", "The remaining notes are on the crystal's structure and ground state.", "Only estimates put some other structures of this formula higher, so one may still be lower. They rest partly on a stored DFT result in the DFT code's r²SCAN, and partly on structures that a learned potential relaxed, and DFT didn't."]}, "run_times": {"this_property": ["r²SCAN relaxation in a fixed cell, 5 runs (10 atoms, 432 k-points): from 6 s (1 step) to 9 s (5 steps) on 16 vCPUs (AMD EPYC), summing to 36 s.", "r²SCAN DFPT Γ-point phonons with their ground state, 3 runs (10 atoms, 98 k-points): 7 to 11 s each on 16 vCPUs (AMD EPYC), summing to 26 s.", "Together these used 17 vCPU-minutes."]}}